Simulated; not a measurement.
{"formula": "Rb3TaF7", "space_group": "Cm", "property": "refractive index and optical absorption", "method": {"name": "r²SCAN by independent particles, moved to HSE06's gap, without excitons, local fields, phonons or spin–orbit coupling", "program": "dft", "known_error": "We have no test on magnets, and in our tests on 54 other crystals with direct gaps over 1.2 eV, it missed the refractive index measured below the gap by 3% on average."}, "notes": ["Spin–orbit coupling, which is left out, may change the gap and this spectrum.", "The onsets share the error of HSE06's gap. In our one test on a magnet of a 4d or 5d metal HSE06's gap was about 2 eV wider than the measured one, and in 44 magnetic insulators of 3d metals it missed by 0.7 eV on average.", "Coordinates of k are in the reciprocal axes of the conventional cell.", "The remaining notes are on the crystal's structure and ground state.", "The magnetic orders were compared without spin–orbit coupling, which is strong on Ta, and can change which is lowest.", "r²SCAN can choose the wrong magnetic order, or give one to a crystal that really has none."], "caution": "Some of these results are doubtful; see the notes after them.", "structure": {"cell": {"a": 8.743, "b": 8.682, "c": 6.802, "beta": 123.88}, "sites": [["Rb", "2a", 0, 0, 0], ["Rb", "4b", 0.0068, 0.2644, 0.5024], ["Ta", "2a", 0.458, 0, 0.9628], ["F", "2a", 0.1711, 0, 0.7462], ["F", "2a", 0.3631, 0, 0.1765], ["F", "2a", 0.6297, 0, 0.8505], ["F", "4b", 0.1433, 0.3468, 0.2077], ["F", "4b", 0.3858, 0.2108, 0.8025]], "relaxed_in": "r²SCAN", "starting_structure": "a guess, made by putting other elements into a known structure and scaling its cell"}, "values": {"refractive_index_at_long_wavelengths": 1.47, "electronic_permittivity": 2.16, "refractive_index_at_589_nm": 1.49, "refractive_index_at_589_nm_by_polarisation": {"along b": 1.46, "at 8° from a": 1.47, "nearly perpendicular to the ab plane": 1.52}, "birefringence_at_long_wavelengths": 0.037, "birefringence_at_589_nm": 0.065, "abbe_number": null, "onset_of_direct_absorption_at_1_per_μm_eV": 2.95, "onset_above_band_gap_eV": 1.08, "onset_of_direct_absorption_at_10_per_μm_eV": 8.57, "direct_absorption_at_589_nm_per_μm": 0.026, "efficiency_of_an_ideal_solar_cell_0.5_μm_thick_by_direct_absorption_percent": 6.4}, "ground_state": {"method": "r²SCAN", "program": "dft", "energy_above_hull_meV_per_atom": 86, "magnetic_order": "ferromagnetic", "kind_of_order_is_decided_in_this_method": false}, "notes_on_the_results": {"notes": ["Every transition is moved up by 1.22 eV, which makes the least direct gap 1.97 eV, as in HSE06. The band gap in HSE06 is 1.87 eV, and without a phonon or the flip of a spin nothing is absorbed between the two.", "The transition across r²SCAN's least direct gap, at the zone-boundary point k = (0.5, 0.5, −0.5), is forbidden or nearly so: its Kane energy 2|p|²/m is under 0.01 eV. No transition at that point up to 3.0 eV higher has a mean Kane energy of 1 eV.", "Direct absorption that is under 1 per μm, but can still matter in a thick piece, begins at the least direct gap of 1.97 eV.", "Some polarisation reaches 1 per μm at 2.69 eV, and each has done so by 3.71 eV. But they don't all reach it at once until 8.24 eV.", "Up to 9 eV, the mean ε₂, smoothed by 0.1 eV, has a peak of 0.24 at 3.5 eV.", "Light of 589 nm lies above the direct gap, so the index there is the real part of a complex one, which we haven't tested and which can change fast with the wavelength. The mean index rises by 0.0208 from 656 to 486 nm, for an Abbe number of 23.4, which doesn't count, since the crystal absorbs at or near those wavelengths.", "Sunlight (AM1.5G) offers 17.8 mA/cm² above the band gap of 1.87 eV, of which a film 500 nm thick on a mirror, with no reflection at its front, absorbs 4.5 by direct transitions. With only the radiative loss of a perfect absorber with that gap, a film's efficiency would be 6.4%. That is as uncertain as the absorption near the edge.", "The shift exceeds the gap that it corrects, so the strength of the absorption near the edge is uncertain. Where that absorption is strong, the index is uncertain too, even at long wavelengths. In a magnet one shift for all transitions is crude, and those within an ion's own shell, which colour many such crystals, are missing.", "The remaining notes are on the crystal's structure and ground state.", "The magnetic order is undecided, since the lowest states are too close to rank with confidence.", "Without a U, the gap in r²SCAN of a compound with moments on an open d shell can be several times too narrow."]}, "run_times": {"this_property": ["HSE06 single point with band energies (11 atoms, 36 k-points, bands at 4 k-points, spin-polarised): 39 s on 16 vCPUs (Intel Xeon).", "r²SCAN single point with independent-particle optics (11 atoms, 180 k-points, 92 bands, k·p interpolation between the k-points, spin-polarised): 91 s on 16 vCPUs (Intel Xeon).", "r²SCAN single point with independent-particle optics (11 atoms, 180 k-points, 1 k-point for the optics, 21 empty bands, spin-polarised): 39 s on 16 vCPUs (Intel Xeon).", "Together these used 45 vCPU-minutes."]}}